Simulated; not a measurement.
{"formula": "Sr3MgMn2O7", "space_group": "Pmm2", "property": "magnetic ground state among collinear orders", "method": {"name": "r²SCAN+U (U = 1.7 eV on Mn)", "program": "dft", "known_error": "On oxides and halides with a U in our tests, it told rightly whether a magnet has a net moment or is an antiferromagnet in 158 of 184, missed measured ordered moments by 0.3 μB on average, and gave an order to 10 of 11 that really have none. Its competing phases and elements may have used one too. Put on one zero, their energies agreed within 0.13 meV per atom in nine of ten, but about one magnetic run in fifty ended in another state."}, "notes": ["The moments are spins alone, and a site's is that within a sphere whose radius is about 0.4 of its atom's shortest bond.", "A label such as Mn1 counts that element's sites, in the structure's order.", "The polarisation is averaged over about 0.1 eV.", "Moments that are too large can reverse the polarisation's sign, as they do in iron."], "caution": "Some of these results are doubtful; see the notes after them.", "values": {"magnetic_order": "ferrimagnetic", "kind_of_order_is_decided_in_this_method": false, "net_moment_μB_per_formula_unit": 4.63, "magnetisation_T": 0.32, "site_moments_μB": {"Mn1": 3.8, "Mn2": [2.85, -2.85], "O1": 0.06, "O5": 0.06, "O6": [0.03, -0.03]}, "spin_polarisation_at_fermi_level_percent": 68, "list_of_orders": [{"order": "parallel spins", "energy_meV_per_magnetic_atom": 0}, {"order": "spins opposed in none of the Mn1–Mn1 pairs at 3.75 Å, none of the Mn2–Mn2 pairs at 3.75 Å, none of the Mn1–Mn1 pairs at 3.94 Å, none of the Mn1–Mn2 pairs at 5.90 Å and all at 6.89 Å", "energy_meV_per_magnetic_atom": 0.2}, {"order": "spins opposed in none of the Mn1–Mn1 pairs at 3.75 Å, none of the Mn2–Mn2 pairs at 3.75 Å, none of the Mn1–Mn1 pairs at 3.94 Å, all of the Mn1–Mn2 pairs at 5.90 Å and none at 6.89 Å", "energy_meV_per_magnetic_atom": 0.5}, {"order": "the ground state's order (spins opposed in none of the Mn1–Mn1 pairs at 3.75 Å, all of the Mn2–Mn2 pairs at 3.75 Å, none of the Mn1–Mn1 pairs at 3.94 Å, half of the Mn1–Mn2 pairs at 5.90 Å and half at 6.89 Å)", "energy_meV_per_magnetic_atom": 3.4}, {"order": "spins opposed in all of the Mn1–Mn1 pairs at 3.75 Å, all of the Mn2–Mn2 pairs at 3.75 Å, all of the Mn1–Mn1 pairs at 3.94 Å, half of the Mn1–Mn2 pairs at 5.90 Å and half at 6.89 Å", "energy_meV_per_magnetic_atom": 207}]}, "structure": {"cell": {"a": 3.701, "b": 3.968, "c": 11.588}, "sites": [["Sr", "1a", 0, 0, 0], ["Sr", "1a", 0, 0, 0.3023], ["Sr", "1d", 0.5, 0.5, 0.526], ["Mg", "1d", 0.5, 0.5, 0.8126], ["Mn", "1a", 0, 0, 0.6993], ["Mn", "1d", 0.5, 0.5, 0.1519], ["O", "1a", 0, 0, 0.5228], ["O", "1b", 0, 0.5, 0.1502], ["O", "1b", 0, 0.5, 0.7209], ["O", "1c", 0.5, 0, 0.1508], ["O", "1c", 0.5, 0, 0.783], ["O", "1d", 0.5, 0.5, 0.322], ["O", "1d", 0.5, 0.5, 0.9804]], "relaxed_in": "r²SCAN+U (U = 1.7 eV on Mn)", "starting_structure": "a calculated one from the Materials Project"}, "ground_state": {"method": "r²SCAN+U", "program": "dft", "energy_above_hull_meV_per_atom": 65}, "notes_on_the_results": {"notes": ["By their coarse meshes of k-points, the list's energies can be several meV off.", "Learned potentials relaxed some other structures of this formula and put them higher, and DFT didn't calculate them, so one may still be lower.", "The magnetic order is undecided, since the lowest states are too close to rank with confidence. One of them has a net moment of 8.0 μB per formula unit, and the values are for another. Spins are opposed in all of the Mn2–Mn2 pairs at 3.70 Å and in none of the Mn1–Mn1 pairs at 3.97 Å. The pairs that O bridges at over 140° are Mn–O–Mn at 3.70 Å (179°), all opposed; and Mn–O–Mn at 3.97 Å (166 to 179°), all parallel.", "This is the lowest state found from ten collinear starts. The list's distances and energies, per Mn, are from rougher runs with fewer k-points, on the structure relaxed from parallel spins. With the two compared states relaxed and with the full k-points, this state lies 3.2 meV per Mn below parallel spins. The list leaves out further states, from +0.8 up.", "The electrons with a U may settle in several states, and this is the lowest that a search found in this cell.", "The crystal comes out as a metal with its U, which suits insulators: a U favours moments, and an order of charges or orbitals that would open a gap can be missed."]}}